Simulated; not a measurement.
{"formula": "RbBaVSe4", "space_group": "P2_1/m", "property": "refractive index and optical absorption", "method": {"name": "r²SCAN+rVV10 by independent particles, moved to HSE06's gap, without excitons, local fields, phonons or spin–orbit coupling", "program": "dft", "known_error": "In our tests on 54 crystals with direct gaps over 1.2 eV, it missed the refractive index measured below the gap by 3% on average, while Abbe numbers were about a quarter too high, and absorption near the edge was often only half the measured."}, "notes": ["The onsets share the error of HSE06's gap. We have no test on such crystals, and in our tests on other compounds of early transition metals HSE06 was usually wider than the measured gap, mostly an edge of absorption, by 0.4 to 1.0 eV.", "Coordinates of k are in the reciprocal axes of the conventional cell.", "The remaining notes are on the crystal's structure and ground state.", "The gap in r²SCAN+rVV10 is typically 20 to 30% too narrow, by our tests."], "caution": "Some of these results are doubtful; see the notes after them.", "values": {"refractive_index_at_long_wavelengths": 2.48, "electronic_permittivity": 6.13, "refractive_index_at_589_nm": 3.06, "refractive_index_at_589_nm_by_polarisation": {"at 41° from c": 2.72, "at 21° from a": 3.2, "along b": 3.23}, "birefringence_at_long_wavelengths": 0.157, "birefringence_at_589_nm": 0.506, "abbe_number": null, "onset_of_direct_absorption_at_1_per_μm_eV": 2.07, "onset_above_band_gap_eV": 0.15, "onset_of_direct_absorption_at_10_per_μm_eV": 2.4, "direct_absorption_at_589_nm_per_μm": 1.9, "efficiency_of_an_ideal_solar_cell_0.5_μm_thick_by_direct_absorption_percent": 19.6}, "structure": {"cell": {"a": 6.827, "b": 7.008, "c": 9.674, "beta": 109.51}, "sites": [["Rb", "2e", 0.172, 0.25, 0.4086], ["Ba", "2e", 0.2828, 0.25, 0.9693], ["V", "2e", 0.6741, 0.25, 0.786], ["Se", "2e", 0.8409, 0.25, 0.0361], ["Se", "2e", 0.8981, 0.25, 0.6593], ["Se", "4f", 0.4626, 0.5067, 0.7281]], "relaxed_in": "r²SCAN+rVV10", "starting_structure": "a calculated one from the Alexandria database"}, "ground_state": {"method": "r²SCAN+rVV10", "program": "dft", "energy_above_hull_meV_per_atom": 0, "magnetic_order": "none"}, "notes_on_the_results": {"notes": ["Every transition is moved up by 0.61 eV, which makes the least direct gap 1.99 eV, as in HSE06. The band gap in HSE06 is 1.92 eV, and without phonons nothing is absorbed between the two.", "The transition across r²SCAN+rVV10's least direct gap, at a point near k = (0.3, 0, −0.08), is forbidden or nearly so: its Kane energy 2|p|²/m is under 0.01 eV. The first transition at that point whose mean Kane energy is 1 eV or more lies 1.94 eV higher.", "Some polarisation reaches 1 per μm at 2.04 eV, and at 2.35 eV all of them do, a spread of 0.30 eV. The first polarisation lies along b and the last at 45° from c, 90° apart.", "Up to 9 eV, the mean ε₂, smoothed by 0.1 eV, has peaks of 5.1 at 2.6 eV, 7.1 at 3.9 eV, 4.5 at 6.3 eV and 4.4 at 7.7 eV.", "Light of 589 nm lies above the direct gap, so the index there is the real part of a complex one, which we haven't tested and which can change fast with the wavelength. The mean index rises by 0.1996 from 656 to 486 nm, for an Abbe number of 10.3, which doesn't count, since the crystal absorbs at or near those wavelengths.", "Sunlight (AM1.5G) offers 16.5 mA/cm² above the band gap of 1.92 eV, of which a film 500 nm thick on a mirror, with no reflection at its front, absorbs 13.2 by direct transitions. With only the radiative loss of a perfect absorber with that gap, a film's efficiency would be 19.6%."]}, "run_times": {"this_property": ["HSE06 single point with band energies (14 atoms, 36 k-points, bands at 5 k-points): 61 s on 32 vCPUs (AMD EPYC).", "r²SCAN+rVV10 single point with independent-particle optics (14 atoms, 36 k-points, 192 bands, k·p interpolation between the k-points): 59 s on 4 vCPUs (AMD EPYC).", "r²SCAN+rVV10 single point with independent-particle optics (14 atoms, 36 k-points, 1 k-point for the optics, 43 empty bands): 32 s on 4 vCPUs (AMD EPYC).", "Together these used 39 vCPU-minutes."]}}